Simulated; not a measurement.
{"formula": "GaF3", "space_group": "R-3c", "property": "lattice thermal conductivity", "of": {"temperature_K": 300}, "method": {"name": "the phonons' Boltzmann equation with three-phonon, four-phonon and isotope scattering, and wave-like tunnelling between branches, on forces from r²SCAN", "program": "The DFT code, phono3py 4.13 and FourPhonon 1.3, with our own scripts for the force constants", "known_error": "In our test of r²SCAN near 300 K on 44 crystals that are bonded in three dimensions, it lay typically 13% above single crystals' measured values and 50% above polycrystals', and one in ten was off by a factor of 2."}, "notes": ["The conductivity is a mean over directions, for the perfect lattice as it is at 0 K, whether or not that survives to this temperature.", "The force constants were fitted to the forces in 108 randomly displaced supercells, with Born charges found by perturbation theory with r²SCAN.", "The strongest bonds set the cubic forces' share, which says little of a loosely held atom.", "The carriers' medians are weighted by the heat that each mode carries, and that of the free path needn't be the product of the other two. These medians follow whichever modes still carry the heat, so more scattering can raise them.", "Branches are counted from the lowest at each wavevector.", "The phonons' mesh has 1,089 wavevectors, and a listed mode's share of the heat is that of all its equivalent wavevectors together. The modes nearest Γ also stand for the longer waves that the mesh misses, so their shares, and those of the lowest frequencies, depend on the mesh.", "Tunnelling between branches is in the conductivity, and is left out of the shares of the heat and of the medians.", "The grains' walls are taken to scatter every phonon. The values by axis within one grain have the bulk crystal's tunnelling.", "Wavevectors q are in the reciprocal axes of the conventional cell.", "The remaining notes are on the crystal's structure and ground state.", "The gap of a halide in r²SCAN is typically 25 to 35% too narrow, by our tests."], "structure": {"cell": {"a": 4.936, "c": 13.1}, "sites": [["Ga", "6b", 0, 0, 0], ["F", "18e", 0.3805, 0, 0.25]], "relaxed_in": "r²SCAN", "starting_structure": "a measured one from the Crystallography Open Database"}, "values": {"conductivity_W_per_m_K": 12, "conductivity_by_axis_W_per_m_K": {"a": 10, "b": 10, "c": 15}, "isotopically_pure_conductivity_W_per_m_K": 12, "conductivity_in_100_nm_grains_W_per_m_K": 8.4, "conductivity_by_axis_within_one_100_nm_grain_W_per_m_K": {"a": 7.5, "b": 7.5, "c": 10}, "frequency_below_which_heat_is_carried_in_100_nm_grains_cm-1": {"50%": 97, "90%": 284}, "percent_of_heat_by_the_lowest_three_branches_in_100_nm_grains": 77, "lattice_thermal_diffusivity_mm2_per_s": 4.0, "isochoric_heat_capacity_MJ_per_m3_K": 2.92, "heat_carriers": {"median_free_path_nm": 25, "median_speed_km_per_s": 3.3, "median_lifetime_ps": 6.9, "percent_of_heat_capacity_that_carries_half_the_heat": 2.5}, "frequency_below_which_heat_is_carried_cm-1": {"50%": 82, "90%": 218}, "percent_of_heat_by_frequency_cm-1": {"0 to 50": 27, "50 to 100": 37, "100 to 150": 20, "150 to 200": 5, "200 to 250": 2, "250 to 300": 2, "300 to 350": 1, "over 350": 5}, "percent_of_heat_by_branch": {"1": 34, "2": 30, "3": 19, "4": 1, "5": 1, "6": 2, "7 to 24": 13}, "modes_that_carry_the_most_heat": [{"branch": 1, "at": "q = (1/11, 0, 0)", "equivalent_wavevectors": 6, "frequency_cm-1": 23, "speed_km_per_s": 4.3, "lifetime_ps": 65, "percent_of_heat": 4.2}, {"branch": 2, "at": "q = (1/11, 0, 0)", "equivalent_wavevectors": 6, "frequency_cm-1": 25, "speed_km_per_s": 4.0, "lifetime_ps": 67, "percent_of_heat": 3.7}, {"branch": 3, "at": "q = (1/11, 0, 0)", "equivalent_wavevectors": 6, "frequency_cm-1": 35, "speed_km_per_s": 5.8, "lifetime_ps": 24, "percent_of_heat": 2.9}, {"branch": 2, "at": "q = (0, 1/11, 1/3)", "equivalent_wavevectors": 6, "frequency_cm-1": 35, "speed_km_per_s": 3.9, "lifetime_ps": 50, "percent_of_heat": 2.8}, {"branch": 3, "at": "q = (0, 0, 1/3)", "equivalent_wavevectors": 2, "frequency_cm-1": 48, "speed_km_per_s": 5.5, "lifetime_ps": 39, "percent_of_heat": 1.9}, {"branch": 2, "at": "q = (1/11, 1/11, 1/3)", "equivalent_wavevectors": 12, "frequency_cm-1": 49, "speed_km_per_s": 4.4, "lifetime_ps": 17, "percent_of_heat": 1.9}, {"branch": 1, "at": "q = (1/11, 1/11, 1/3)", "equivalent_wavevectors": 12, "frequency_cm-1": 41, "speed_km_per_s": 3.3, "lifetime_ps": 27, "percent_of_heat": 1.7}, {"branch": 1, "at": "q = (0, 1/11, 1/3)", "equivalent_wavevectors": 6, "frequency_cm-1": 30, "speed_km_per_s": 3.0, "lifetime_ps": 48, "percent_of_heat": 1.5}], "heat_capacity_weighted_anharmonic_linewidth_percent_of_frequency": 1.9, "cubic_forces_at_classical_thermal_displacements_percent_of_harmonic": 17, "four_phonon_percent_of_heat_carrying_phonons_scattering": 7, "tunnelling_percent_of_conductivity": 4}, "ground_state": {"method": "r²SCAN", "program": "dft", "energy_above_hull_meV_per_atom": 0, "magnetic_order": "none"}, "notes_on_the_results": {"notes": ["The conductivity would be 7% higher without four-phonon scattering, and 1% lower in the relaxation-time approximation.", "Our own correction for the longest sound waves, which phono3py's mesh samples poorly, gives 9% of the conductivity.", "Tunnelling isn't calculated again for the mean values without four-phonon scattering, with one isotope of each element and in grains, but is held at 0.43 W/(m K).", "By the fitted force constants, the lowest optical mode at Γ is 145 cm⁻¹, with 100% of its kinetic energy on F; and the lowest mode of the waves that double the cell, at q = (0, 1/2, 1), is 80 cm⁻¹, with 67% of its kinetic energy on Ga and 33% on F.", "A separate calculation of its harmonic spectrum, by frozen waves, found no imaginary mode at its own wavevectors."]}, "run_times": {"this_property": ["Drawing of randomly displaced supercells: 1 s on 4 vCPUs (AMD EPYC).", "r²SCAN single point, 112 runs: from 7 s (24 atoms, 12 k-points) to 23 s (40 atoms, 12 k-points) on 4 vCPUs (AMD EPYC), summing to 25 min.", "r²SCAN DFPT permittivity and Born charges with their ground state (8 atoms, 100 k-points, further k-points of its own for the field's response): 12 s on 4 vCPUs (AMD EPYC).", "phono3py and FourPhonon, phonon Boltzmann transport with three-phonon scattering and randomly sampled four-phonon processes, after a fit of force constants to given forces (8 atoms, 1,089 three-phonon q-points): 2.4 min on 16 vCPUs (Intel Xeon).", "Together these used 2.3 vCPU-hours."]}}